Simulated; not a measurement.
{"formula": "Li2AmF6", "space_group": "P-31m", "property": "effective masses", "method": {"name": "r²SCAN without spin–orbit coupling or phonons, as the bare bands' conductivity masses, averaged over each edge's carriers at 300 K", "program": "The DFT code and BoltzTraP2 26.3.1"}, "notes": ["A carrier's mass is the harmonic mean over directions.", "The distance to the next band is the least at one k-point, among the states within 0.1 eV of the edge.", "A density-of-states mass is that of one band with both spins which would hold as many carriers.", "The moments are held in their order, which a real crystal may have lost at 300 K. Another order, even of nearly the same energy, can halve or double a heavy mass.", "In reality an actinide's 5f bands are much changed by spin–orbit coupling and by correlation, which are left out, so the figures for any edge that is made of them are only a rough guide.", "Coordinates of k are in the reciprocal axes of the conventional cell.", "The remaining notes are on the crystal's structure and ground state.", "Nearly all the compounds of Am from which the hull is built are copies of like elements' compounds, so a missing competing phase is likelier than usual.", "A partly filled 5f shell has several states in r²SCAN, and a calculation can end in one that is up to 0.1 eV per atom above the lowest, with another gap and another ranking of the magnetic orders. In our tests against measurement, r²SCAN bound trivalent americium too weakly, by about 0.8 eV for each Am atom, and tetravalent by 0.4. So it can make americium divalent where it really isn't.", "r²SCAN puts the filled 5f levels of americium too high and the empty ones too low, so the real gap may be much wider than r²SCAN's, as it was by 1.5 to 2 eV in our tests of three dioxides.", "With spin–orbit coupling a gap in r²SCAN is usually too narrow, so it needn't be nearer the real one than the gap without.", "r²SCAN can choose the wrong magnetic order, or give one to a crystal that really has none."], "caution": "Some of these results are doubtful; see the notes after them.", "structure": {"cell": {"a": 4.955, "c": 5.002}, "sites": [["Li", "2c", "1/3", "2/3", 0], ["Am", "1b", 0, 0, 0.5], ["F", "6k", 0.339, 0, 0.2279]], "relaxed_in": "r²SCAN", "starting_structure": "a guess, made by putting other elements into another crystal's structure, with its cell estimated from like compounds, by learned potentials and a fit to DFT's volumes"}, "values": {"electron_mass_mₑ": 23, "electron_masses_by_direction_mₑ": {"in the ab plane": 31, "along c": 15}, "electron_density_of_states_mass_mₑ": 28, "effective_density_of_conduction_states_at_300_K_per_cm3": 3.7e+21, "conduction_bottom_at": "near k = (0.38, −0.19, 0.3)", "distance_to_the_next_conduction_band_of_its_spin_eV": 0.0, "distance_to_the_conduction_bottom_of_the_other_spin_eV": 1.83, "hole_mass_mₑ": 9.3, "hole_masses_by_direction_mₑ": {"in the ab plane": 14, "along c": 5.4}, "hole_density_of_states_mass_mₑ": 7.3, "effective_density_of_valence_states_at_300_K_per_cm3": 5e+20, "valence_top_at": "Γ", "distance_to_the_next_valence_band_of_its_spin_eV": 0.29, "distance_to_the_valence_top_of_the_other_spin_eV": 2.15}, "ground_state": {"method": "r²SCAN", "program": "dft", "energy_above_hull_meV_per_atom": 0, "magnetic_order": "ferromagnetic"}, "notes_on_the_results": {"notes": ["Spin–orbit coupling, which is left out, takes much of r²SCAN's gap, so the real masses may be far from these, and even several times lighter.", "The gap of these bands, 1.05 eV, is well under HSE06's, 3.30, so their edges may be other states than the real ones, or have other shapes.", "The remaining notes are on the crystal's structure and ground state.", "The ground state's moments on americium are the spins alone, without the orbital moments that spin–orbit coupling brings. The real moments on americium, and their order, may be quite different, or they may vanish."], "on_the_method": {"known_error": "We have no test on magnets or on bands as narrow as its electrons' and holes', whose masses depend strongly on the functional, and whose real carriers often hop as small polarons."}}, "run_times": {"this_property": ["r²SCAN single point with band energies, 4 runs (9 atoms, 8×8×8 k-mesh, spin-polarised): from 13 s (bands at 81 k-points) to 21 s (bands at 177 k-points) on 16 vCPUs (Intel Xeon), summing to 69 s.", "r²SCAN single point with band energies (9 atoms, 8×8×8 k-mesh, bands at 1 k-point, spin-polarised): 46 s on 4 vCPUs (Intel Xeon).", "BoltzTraP2, band interpolation and Boltzmann transport (9 atoms, 4 bands, 218 irreducible k-points): 4 s on 4 vCPUs (AMD EPYC).", "Together these used 22 vCPU-minutes."]}}